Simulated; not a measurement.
{"material": "amorphous Ge₂₂Si₁₄Se₅₂Te₁₂", "family": "infrared chalcogenide glasses", "design": {"base": "Se", "second": "Si", "second_percent": 14, "third": "Te", "third_percent": 12, "fourth": "Ge", "fourth_percent": 22}, "nominal_atomic_percent": {"Ge": 22.0, "Se": 52.0, "Si": 14.0, "Te": 12.0}, "method": "One cell of this glass, which learned potentials quenched from the melt and DFT then relaxed. One cell's values scatter about the glass's. The melts were cooled under a load, which was chosen to bring six trial glasses near their measured densities. So fast a quench leaves more disorder than a real glass has, and the composition may really crystallise or unmix. VASP then calculated the cells in r²SCAN+rVV10 at one k-point, without spin. A cell counts as relaxed if no force is over 0.15 eV/Å. A learned potential proposes how the ions follow a strain or a field, and directions in which it slides are pinned. That can leave one cell's modulus a fifth too high. The moduli are Voigt's averages, an upper bound. Neighbours are counted within 0.4 Å of the sum of their covalent radii but not across four-membered rings, and their means are over the atoms. The mean bond length averages each kind of bond's median. The formation energy is from the elements' crystals and molecules, whose runs had their own cutoff and k-meshes, with no correction. The electrons' responses are plain r²SCAN's. The spectrum is of independent electrons on a finer mesh, with the empty bands raised by HSE06's shift. Tauc's line is fitted where α is 100,000 to 400,000 per cm. The index is at 1550 nm, from that spectrum alone. The index leaves out the defects' absorption, below the Tauc gap or under 0.25 eV in r²SCAN. A nearly gapless cell's index can be a fifth from the others'.", "check_against_measurements": {"summary": "Against measurements on chalcogenide films and glasses, this method's mean error, and its root-mean-square error in a change, were: density 3% low and 4% (32 cases, and 1 with no value); Young's modulus 14% low and 20% (32 cases); index 7% high and 11% (18 cases); dielectric constant κ 4% high and 24% (8 cases, and 2 with no value); Tauc gap 22% low and 29% (27 cases). Over amorphous materials of all sorts, they were 1% high and 2% for 50 bond lengths, and 1% high and 13% for 53 coordination numbers. Between like materials the Tauc gap did no better than predicting no change. There were too few cases to judge dielectric constant κ. No formation energy or thermal conductivity was compared.", "properties": {"density": {"bar": "met", "least_change_taken_as_resolved": "10%"}, "Young's modulus": {"bar": "missed, with an error in a change of 20%, against a bar of 13% and 44% for predicting no change", "least_change_taken_as_resolved": "22%"}, "refractive index": {"bar": "missed, with an error in a change of 11%, against a bar of 3.5% and 22% for predicting no change", "least_change_taken_as_resolved": "13%"}, "mean bond length": {"bar": "missed, with an error in a change of 2.7% among films, against a bar of 2% and 22% for predicting no change", "least_change_taken_as_resolved": "4%"}, "mean coordination number": {"bar": "missed, with an error in a change of 13% (15% among films), against a bar of 10% and 69% for predicting no change", "least_change_taken_as_resolved": "17%"}}, "failed": {"Tauc gap, between like materials": "an error in a change of 29%, against a bar of 9% and 24% for predicting no change"}}, "atoms_in_the_cell": {"Ge": 22, "Se": 52, "Si": 14, "Te": 12}, "density_g_per_cm3": 3.99, "youngs_modulus_gpa": 13.061, "mean_coordination": 2.72, "mean_bond_length_angstrom": 2.402, "formation_energy_ev_per_atom": -0.216, "static_dielectric_constant": 8.954, "refractive_index": 2.58, "tauc_gap_ev": 1.481, "bulk_modulus_gpa": 12.683, "shear_modulus_gpa": 4.916, "electronic_dielectric_constant": 6.421, "hse06_gap_between_levels_at_gamma_ev": 0.941, "failures": [], "structure_from_the_learned_potential": {"cubic_cell_side_angstrom": 14.706, "positions_angstrom": {"Ge": [[12.493, 5.291, 10.525], [8.67, 9.552, 4.976], [11.941, 5.503, 1.105], [12.981, 0.27, 7.688], [12.256, 0.748, 2.34], [14.124, 2.869, 0.932], [9.654, 7.496, 6.234], [4.519, 2.936, 10.136], [8.201, 6.158, 1.331], [9.479, 12.056, 13.815], [10.493, 3.5, 1.752], [5.42, 2.476, 6.384], [13.153, 8.01, 12.754], [2.827, 1.941, 2.288], [1.823, 13.899, 14.491], [9.37, 8.4, 0.608], [7.972, 0.654, 7.78], [10.996, 9.252, 2.407], [3.414, 7.808, 13.428], [10.782, 7.286, 10.202], [6.49, 11.743, 8.647], [5.213, 4.226, 2.527]], "Se": [[5.202, 7.1, 12.043], [4.119, 14.572, 13.587], [0.561, 0.495, 8.305], [8.163, 13.965, 13.238], [4.104, 10.868, 3.667], [14.243, 5.211, 0.688], [12.82, 12.991, 6.411], [3.842, 8.959, 0.721], [11.794, 12.372, 13.257], [1.557, 7.687, 8.451], [11.43, 0.714, 9.449], [2.015, 9.045, 11.978], [5.483, 12.49, 11.066], [1.887, 12.795, 11.131], [5.939, 3.686, 8.367], [12.455, 1.92, 6.077], [13.423, 12.327, 10.054], [3.147, 2.301, 5.751], [7.376, 11.493, 5.63], [1.464, 11.479, 7.494], [9.683, 13.892, 7.042], [13.724, 3.797, 9.112], [3.611, 0.793, 9.65], [8.983, 2.644, 6.908], [14.198, 0.949, 11.811], [8.665, 11.862, 10.023], [4.021, 6.083, 6.134], [10.764, 10.591, 4.324], [2.692, 5.62, 14.02], [11.234, 7.047, 14.052], [5.986, 0.18, 6.583], [0.662, 4.987, 5.803], [11.426, 3.55, 11.804], [2.762, 4.512, 10.464], [7.676, 6.387, 7.139], [9.814, 12.244, 1.46], [1.303, 8.61, 5.055], [7.701, 0.913, 10.152], [9.856, 8.881, 8.504], [11.959, 1.906, 0.206], [2.599, 13.869, 2.208], [11.793, 9.174, 11.228], [13.2, 9.593, 7.482], [13.469, 13.454, 1.935], [7.403, 9.28, 2.894], [5.855, 6.349, 1.634], [13.863, 2.255, 3.228], [5.064, 2.287, 1.238], [6.448, 13.062, 2.295], [2.88, 4.801, 2.88], [14.297, 6.243, 11.702], [12.968, 10.112, 1.392]], "Si": [[4.063, 5.123, 12.256], [13.932, 11.695, 7.917], [12.765, 2.229, 10.492], [0.185, 14.098, 10.281], [4.285, 12.368, 1.953], [7.594, 13.517, 11.071], [1.887, 6.848, 6.375], [0.736, 9.357, 7.13], [12.001, 12.129, 0.805], [3.775, 14.061, 11.403], [10.332, 1.089, 5.886], [7.83, 7.779, 8.917], [6.366, 11.195, 3.624], [2.771, 4.47, 5.146]], "Te": [[9.921, 0.469, 3.465], [5.783, 9.183, 8.985], [11.872, 6.93, 3.374], [8.467, 6.478, 11.029], [6.865, 3.623, 4.474], [8.659, 4.089, 14.592], [5.717, 3.228, 12.379], [8.342, 9.766, 13.32], [1.587, 2.08, 14.495], [9.264, 5.734, 3.784], [3.982, 11.346, 14.356], [0.262, 9.549, 13.788]]}}, "structure_relaxed_by_dft": {"cubic_cell_side_angstrom": 14.697, "positions_angstrom": {"Ge": [[12.504, 5.409, 10.53], [8.892, 9.458, 5.033], [11.952, 5.489, 0.914], [12.935, 0.275, 7.721], [12.244, 0.785, 2.373], [14.143, 2.824, 0.882], [9.627, 7.306, 6.24], [4.495, 2.88, 10.108], [8.094, 6.034, 1.006], [9.548, 12.097, 13.814], [10.534, 3.531, 1.749], [5.351, 2.579, 6.366], [13.175, 8.095, 12.752], [2.692, 1.71, 2.446], [1.89, 13.697, 14.474], [9.102, 8.589, 0.581], [7.942, 0.792, 7.757], [11.057, 9.221, 2.408], [3.422, 7.822, 13.294], [10.764, 7.364, 10.235], [6.402, 11.872, 8.624], [5.09, 4.035, 2.512]], "Se": [[5.138, 6.987, 11.864], [4.156, 14.544, 13.614], [0.545, 0.508, 8.286], [8.551, 14.158, 13.061], [4.165, 10.624, 3.654], [14.252, 5.13, 0.466], [12.733, 12.916, 6.567], [4.114, 8.869, 0.592], [11.929, 12.368, 13.404], [1.562, 7.62, 8.414], [11.418, 0.802, 9.484], [2.012, 9.143, 11.937], [5.62, 12.553, 11.12], [1.938, 12.817, 11.125], [5.876, 3.765, 8.375], [12.468, 1.868, 6.025], [13.447, 12.392, 10.199], [3.043, 2.345, 5.872], [7.406, 11.277, 5.734], [1.439, 11.445, 7.595], [9.612, 14.002, 6.961], [13.66, 3.907, 9.057], [3.663, 0.723, 9.61], [8.972, 2.78, 6.923], [14.299, 1.097, 11.781], [8.692, 12.05, 9.759], [3.896, 6.129, 5.919], [10.957, 10.518, 4.461], [2.589, 5.669, 13.908], [11.296, 7.152, 13.969], [5.976, 0.296, 6.527], [0.523, 5.014, 5.694], [11.517, 3.635, 11.859], [2.652, 4.343, 10.451], [7.439, 6.561, 7.059], [9.841, 12.146, 1.508], [1.064, 8.649, 5.07], [7.695, 1.059, 10.127], [9.824, 8.851, 8.463], [11.997, 1.836, 0.183], [2.615, 13.66, 2.237], [11.754, 9.264, 11.256], [13.165, 9.571, 7.713], [13.407, 13.438, 2.214], [7.506, 9.113, 3.0], [5.698, 6.002, 1.352], [13.845, 2.342, 3.213], [5.023, 1.879, 1.608], [6.479, 12.931, 2.439], [2.716, 4.581, 2.784], [14.353, 6.41, 11.59], [13.188, 10.15, 1.545]], "Si": [[3.957, 5.062, 12.19], [13.905, 11.685, 8.075], [12.792, 2.321, 10.481], [0.24, 14.162, 10.311], [4.346, 12.213, 2.019], [7.718, 13.635, 11.004], [1.767, 6.853, 6.289], [0.672, 9.338, 7.205], [12.068, 12.068, 0.958], [3.852, 14.06, 11.423], [10.283, 1.214, 5.858], [7.756, 7.844, 8.904], [6.421, 11.014, 3.709], [2.633, 4.445, 5.063]], "Te": [[9.833, 0.748, 3.405], [5.765, 9.316, 9.203], [12.0, 6.762, 3.29], [8.444, 6.501, 10.991], [6.683, 3.927, 4.566], [8.582, 3.664, 14.682], [5.655, 3.194, 12.375], [8.242, 10.028, 13.092], [1.632, 1.926, 14.567], [9.372, 5.82, 3.598], [4.121, 11.292, 14.348], [0.297, 9.62, 13.827]]}}, "run_times": ["melt and quench on a learned NEP in LAMMPS, and an anneal on PET-MAD-S 1.6, 6 runs (100 atoms): 958 to 1,168 s each on 4 vCPUs (AMD EPYC).", "r²SCAN+rVV10 relaxation in VASP, 6 runs (100 atoms): 623 to 1,052 s each on 16 vCPUs (AMD EPYC, Intel Xeon).", "r²SCAN response to a field in VASP, 4 runs (100 atoms): 1,238 to 2,096 s each on 16 vCPUs (AMD EPYC, Intel Xeon).", "r²SCAN+rVV10 force constants in VASP, 4 runs (100 atoms): 446 to 753 s each on 16 vCPUs (AMD EPYC, Intel Xeon).", "r²SCAN+rVV10 elastic constants in VASP, 6 runs (100 atoms): 613 to 1,453 s each on 16 vCPUs (AMD EPYC, Intel Xeon).", "HSE06 levels in VASP, 4 runs (100 atoms): 160 to 297 s each on 16 vCPUs (AMD EPYC, Intel Xeon).", "r²SCAN optical spectrum in VASP, 4 runs (100 atoms): 328 to 536 s each on 16 vCPUs (Intel Xeon)."]}